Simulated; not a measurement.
{"film": "amorphous La₂O₃", "guest": "Al", "charge": "+3", "method": "Plane-wave PAW DFT in our DFT code, at Γ, in fixed periodic cells with one added atom of the guest. Many starts were proposed by a learned potential, and r²SCAN found every structure here, with a cutoff of 330 eV, coarse grids and a held total spin. Energies are single points at those structures, with a free spin and the program's search for lower electronic states, in r²SCAN, r²SCAN+rVV10 and PBEsol at 570 eV, and in HSE06 and DD-PBE0 at 510 eV. (The cutoffs are smooth, and the program's warnings quote their upper ends, 10% higher.) Another method may prefer another site, spin or path than r²SCAN's. DD-PBE0 is PBE0 with 1/ε∞ of exact exchange, here 0.24. A full shell with a wide gap was tested for a magnetic state only in r²SCAN. There is no spin–orbit coupling, and no thermal or zero-point term. A cell's highest filled and lowest empty Kohn–Sham levels are given where they lie at the guest, shifted for its images, which can put them outside the gap.", "cells": "The film is modelled by 6 periodic cells, with no surface, which were chosen from 9 for a low energy and a wide gap. First the learned potential PET-MAD-S 1.6 quenched them from the melt at a median rate of about 400 K/ps, with springs to keep hot anions from pairing. r²SCAN, in an earlier build of our DFT code, then aged each by keeping whichever of over 100 local disturbances lowered it, and r²SCAN+rVV10 relaxed it to zero stress. This record uses 1 of them. Cell 2 is left out, as its film partly crystallised during the searches. Cell 3 is left out, as its film partly crystallised during the searches.", "check_against_measurements": "This film and charge haven't been checked. In the method's main check, which it missed, singly charged ions' barriers in SiO₂ and As₂Se₃ were about a quarter too low. Six looser comparisons were from 56% too low to 31% too high, and four disputed or doubtful measurements were missed by factors of 2 to 9.", "known_errors": "Cells' barriers scatter by a median 21% of their mean. A missed chain leaves a barrier too high, and a missed site too low. Searched twice as hard from another seed, 11 barriers under 2.8 eV moved by a mean of 7% (37% at worst). Higher ones are usually too high: 11 moved by a mean of 12% (39% at worst), mostly downwards. The RPA, at r²SCAN's structures, differed from 113 full shells' barriers by a mean of 4%, and VASP's r²SCAN from 14 barriers by 1%. In cells four times as large, 9 barriers at charge +1 moved by a mean of 1.4%, and 3 other saddles weren't found again. Real films have rarer and deeper traps, and other defects, than a few small cells do.", "film_alone": {"atoms_in_a_cell": {"La": 42, "O": 63}, "density_g_per_cm3": 6.28, "r²SCAN_permittivity_at_Γ_as_a_median_of_three_cells": {"static": 26.45, "optical": 4.24}, "gap_at_Γ_eV": {"r²SCAN": 3.87, "r²SCAN+rVV10": 3.78, "PBEsol": 3.37, "HSE06": 4.91, "DD-PBE0": 5.56}}, "definitions": "A cell's barrier is the highest top on the lowest chain of hops found that takes the guest from its lowest site to a site at least 10 Å away, and counts from the lowest site. The search, in r²SCAN, pulled the guest from the low sites in many directions, ran elastic bands between some of them, converged the saddles that mattered, and relaxed to both sides of each. The other methods were run only at the first site and r²SCAN's one or two highest tops, so they can miss their own highest. It's that atom's own barrier, with no field and no other defect. The charge is the whole cell's, and the barrier has no correction for its images. The film's strain energy is that of its atoms as they stand, with the guest taken away, over the untouched film. Its lasting change compares the last site with the first, each emptied and relaxed. Two of the film's atoms count as bonded up to 0.33 Å over their covalent radii's sum, unless both are Si, Ge, B or P and they share two or more N, O or C neighbours. A bond is listed as broken or made only if their distance also changes by over 0.5 Å, and a metal's contacts with metals, Si or Ge aren't listed.", "this_charge's_mean_energy_over_the_stablest_at_mid-gap_eV": {"r²SCAN": 0.0, "HSE06": 0.0}, "methods_spread_percent_of_r²SCAN's": 12, "rates": {"about": "log₁₀ of the rate a second of such a move, from each method's mean barrier, with an assumed prefactor of 10¹³ a second, no field, and the film and the charge unchanged. An error of 0.2 eV is 1.5 powers of ten at 400 °C.", "100 °C": {"r²SCAN": -32.7, "r²SCAN+rVV10": -32.8, "PBEsol": -27.4, "HSE06": -32.7, "DD-PBE0": -32.7, "r²SCAN's_slowest_and_fastest_cells": [-32.7, -32.7]}, "400 °C": {"r²SCAN": -12.3, "r²SCAN+rVV10": -12.4, "PBEsol": -9.4, "HSE06": -12.3, "DD-PBE0": -12.3, "r²SCAN's_slowest_and_fastest_cells": [-12.3, -12.3]}}, "by_cell": {"cell 1": {"search": "10 paths that a learned potential proposed, 226 pulls and 8 bands met 231 sites and 43 converged saddles, in 17,848 force calls, of which the last 4,917 gained little or nothing.", "r²SCAN": {"lowest_site": {"film's_bonds_changed": {"broken": {"La–O": 15}, "made": {"La–O": 12}}, "neighbours_Å": "O 1.75, O 1.76, O 1.77, O 1.79", "guest's_Bader_charge_e": 2.55, "cell's_moment_μB": 0, "film's_strain_energy_eV": 6.21, "atoms_within_3.6_Å_of_the_guest_xyz": "O 1.07 -1.27 0.55; O -1.69 -0.50 0.09; O 0.65 0.68 -1.50; O 0.19 1.45 1.03; La 1.80 0.03 2.62; La -1.62 2.62 -0.98; La -2.31 0.49 2.32; La 2.68 -1.26 -1.48; La 2.37 2.46 -0.60; La -0.49 -0.13 -3.46"}, "highest_top": {"distance_from_the_lowest_site_Å": 7.7, "film's_bonds_changed_since_then": {"broken": {"La–O": 24}, "made": {"La–O": 27}}, "neighbours_Å": "O 1.72, O 1.73, O 1.73, O 2.22, La 2.84", "guest's_Bader_charge_e": 2.53, "cell's_moment_μB": 0, "film's_strain_energy_eV": 7.1, "atoms_within_3.6_Å_of_the_guest_xyz": "O 0.38 1.41 -0.92; O 0.81 -1.41 -0.57; O -1.08 0.16 1.34; O 1.75 0.21 1.36; O -2.00 -0.44 -1.45; La 0.44 2.25 1.68; La -2.08 -2.00 0.44; La 2.64 0.20 -1.38; La 1.75 -2.19 1.67; La -1.11 1.07 -3.00; O -0.34 -3.06 1.68"}, "hops": [{"top_eV": 2.37, "top_is": "the highest point of a pull or a band, as no saddle converged", "neighbours_at_the_top_Å": "O 1.80, O 1.81, O 1.86, O 1.88, O 2.29", "next_site_eV": 0.56, "neighbours_there_Å": "O 1.74, O 1.76, O 1.79, O 1.80", "guest_moves_Å": 0.8, "film's_largest_move_Å": 1.7, "lesser_sites_passed": 4}, {"top_eV": 3.0, "neighbours_at_the_top_Å": "O 1.75, O 1.75, O 1.77, O 2.18, O 2.31", "next_site_eV": 0.37, "neighbours_there_Å": "O 1.74, O 1.74, O 1.75, O 1.79", "guest_moves_Å": 5.0, "film's_largest_move_Å": 1.8, "lesser_sites_passed": 5}, {"top_eV": 3.19, "neighbours_at_the_top_Å": "O 1.71, O 1.72, O 1.76", "next_site_eV": 1.11, "neighbours_there_Å": "O 1.72, O 1.76, O 1.78, O 1.80", "guest_moves_Å": 2.6, "film's_largest_move_Å": 1.5, "lesser_sites_passed": 1}, {"top_eV": 2.37, "neighbours_at_the_top_Å": "O 1.71, O 1.76, O 1.78, O 2.19, O 2.21, La 2.89", "next_site_eV": 1.33, "neighbours_there_Å": "O 1.72, O 1.77, O 1.78, O 1.78, La 2.85", "guest_moves_Å": 1.2, "film's_largest_move_Å": 1.0, "lesser_sites_passed": 1}, {"neighbours_at_the_top_Å": "O 1.72, O 1.73, O 1.73, O 2.22, La 2.84", "next_site_eV": 0.51, "neighbours_there_Å": "O 1.78, O 1.79, O 1.79, O 1.82", "guest_moves_Å": 4.0, "film's_largest_move_Å": 1.8, "lesser_sites_passed": 3}, {"top_eV": 2.28, "neighbours_at_the_top_Å": "O 1.79, O 1.80, O 1.81, O 2.01, O 2.45", "next_site_eV": 2.25, "neighbours_there_Å": "O 1.78, O 1.79, O 1.80, O 1.90", "guest_moves_Å": 0.9, "film's_largest_move_Å": 1.0}], "film's_bonds_changed_at_the_end": {"broken": {"La–O": 31}, "made": {"La–O": 30}}, "lasting_change_in_the_film_eV": -1.38}}}, "run_times": ["further relaxations at one charge, in r²SCAN at the searches' cutoff, in our DFT code (106 atoms): 4,513 s on 8 vCPUs (Intel Xeon).", "a stretch of the search for hops, in r²SCAN at the searches' cutoff, in our DFT code, 5 runs (106 atoms): 5,431 to 7,829 s each on 8 vCPUs (AMD EPYC).", "searches for saddles and their ends with a learned potential, and not DFT, 2 runs (106 atoms): 373 to 849 s each on one shared H100.", "saddles from proposed paths, in r²SCAN at the searches' cutoff, in our DFT code (106 atoms): 13,389 s on 8 vCPUs (AMD EPYC).", "a stretch of the search for hops, in r²SCAN at the searches' cutoff, in our DFT code, 3 runs (106 atoms): 2,055 to 8,138 s each on 16 vCPUs (Intel Xeon).", "single points in r²SCAN, with the search for lower states, in our DFT code, 4 runs (105 to 106 atoms): 380 to 690 s each on 8 vCPUs (AMD EPYC, Intel Xeon).", "single points in r²SCAN, then r²SCAN+rVV10, then PBEsol, with the search for lower states, in our DFT code, 3 runs (106 atoms): 179 to 417 s each on 8 vCPUs (AMD EPYC, Intel Xeon).", "single points in HSE06, then DD-PBE0, with the search for lower states, in our DFT code, 3 runs (106 atoms): 16 s each on one H100.", "relaxations of the film with the guest taken out, in r²SCAN at the searches' cutoff, in our DFT code (105 atoms): 1,666 s on 4 vCPUs (Intel Xeon).", "single point with r²SCAN, then the RPA, in our DFT code, 3 runs (106 atoms): 64 to 65 s each on one H100."]}